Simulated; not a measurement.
{"formula": "Sr3CaRe2N6", "space_group": "P-3m1", "property": "relaxed structure and formation energy", "method": {"name": "r²SCAN", "program": "dft", "known_error": "On compounds other than oxides and halides in our tests, it missed measured formation enthalpies by 0.06 eV per atom and volumes by 1.6% on average. Its competing phases and elements may have used any of our builds. Put on one zero, their energies agreed within 0.13 meV per atom in nine of ten, but about one magnetic run in fifty ended in another state."}, "notes": ["A learned potential took the relaxation's first steps, and DFT finished it. No distortion of lower symmetry was looked for, except any that an order of spins or orbitals brings, so the crystal may be unstable against one.", "The values with spin–orbit coupling rest on a further run, with no atom moved. All the others leave it out.", "The hull is built from a list of measured and predicted phases of these elements, in the same method. Most of those were relaxed by a learned potential and then loosely by DFT, which in a few left the potential's cell as it was.", "In our tests the cohesive energies of 22 transition metals missed by 0.4 eV per atom on average, and a compound carries its elements' errors in proportion.", "A label such as Sr1 counts that element's sites, in the structure's order.", "The formation energy is relative to fcc Sr (ferromagnetic in r²SCAN, unlike the real metal; the moments lower that metal by about 8 meV per Sr atom), fcc Ca, hcp Re and N₂ molecules.", "Our list of phases has no other structure of this formula, so none was compared.", "The gap in r²SCAN is typically 20 to 30% too narrow, by our tests."], "caution": "Some of these results are doubtful; see the notes after them.", "values": {"formation_energy_eV_per_atom": -0.938, "energy_above_hull_meV_per_atom": 0, "cohesive_energy_eV_per_atom": 5.21, "band_gap_eV": 2.1, "gap_is_direct": false, "least_direct_gap_eV": 2.12, "density_g_per_cm3": 5.55, "volume_Å3_per_atom": 18.92, "magnetic_order": "none", "formation_energy_with_spin_orbit_eV_per_atom": -0.928, "band_gap_with_spin_orbit_eV": 2.05, "least_direct_gap_with_spin_orbit_eV": 2.05, "dimensions_of_bonding": 3, "is_polar": false, "nearest_neighbours_Å": {"Re–N": 1.78, "Ca–N": 2.4, "Sr–N": 2.6}, "neighbours": {"Sr1": "6 N at 2.60 Å", "Sr2": "9 N (6 at 3.09 and 3 at 3.53 Å) and 5 Re (1 at 3.35, 1 at 3.53 and 3 at 3.58 Å) [3 more N at 4.19 Å]", "Ca": "6 N at 2.40 Å [CaN₆ octahedron, angles 82 to 98°]", "Re": "3 N at 1.78 Å [ReN₃, with angles of 118°]", "N": "1 Re at 1.78 Å, 1 Ca at 2.40 Å and 4 Sr (1 at 2.60, 2 at 3.09 and 1 at 3.53 Å)"}, "shortest_distances_of_other_pairs_Å": {"Sr–Ca": 3.44}, "lowest_mixture_of_other_formulas": [{"formula": "Sr5Re2N7", "space_group": "P-1", "share_of_atoms": 0.538, "formation_energy_eV_per_atom": -0.956, "structure_is_by_analogy": true}, {"formula": "SrCa2ReN4", "space_group": "Pbca", "share_of_atoms": 0.333, "formation_energy_eV_per_atom": -1.025, "structure_is_by_analogy": true}, {"formula": "SrRe2N4", "space_group": "Cmm2", "share_of_atoms": 0.112, "formation_energy_eV_per_atom": -0.675, "structure_is_from": "our own calculations"}, {"formula": "Re", "share_of_atoms": 0.016}], "energy_above_that_mixture_meV_per_atom": -6}, "structure": {"cell": {"a": 6.176, "c": 6.874}, "sites": [["Sr", "1a", 0, 0, 0], ["Sr", "2d", "1/3", "2/3", 0.2826], ["Ca", "1b", 0, 0, 0.5], ["Re", "2d", "1/3", "2/3", 0.7695], ["N", "6i", 0.1693, 0.8307, 0.7287]], "relaxed_in": "r²SCAN", "before_relaxation": {"source": "a calculated one from the Alexandria database", "space_group": "P-3m1", "cell": {"a": 6.228, "c": 6.914}, "sites": [["Sr", "1a", 0, 0, 0], ["Sr", "2d", "1/3", "2/3", 0.28], ["Ca", "1b", 0, 0, 0.5], ["Re", "2d", "1/3", "2/3", 0.7697], ["N", "6i", 0.1687, 0.8313, 0.7292]]}}, "notes_on_the_results": {"notes": ["In a separate calculation of its elastic constants at 0 K, a strain lowered the structure's energy, so it came out mechanically unstable. These values are for it undistorted.", "Through its 6 N, Sr1 shares faces with 2 Ca, edges with 6 Sr, and corners with 6 Sr (Sr–N–Sr 166°) and 6 Re. Through its 9 N, Sr2 shares faces with 3 Sr, 3 Ca and 1 Re, edges with 3 Sr and 3 Re, and corners with 9 Sr. Through its 6 N, Ca shares faces with 8 Sr, and corners with 6 Re. Through its 3 N, Re shares a face with 1 Sr, edges with 3 Sr, and corners with 3 Sr and 3 Ca.", "No moments survive from a start with parallel spins.", "The band gap is indirect, from A to K. The least direct gap lies at A."]}, "run_times": {"relaxation_and_ground_state": ["The learned potential PET-MAD, first guess at the structure, which DFT may not use (12 atoms): 14 s on 4 vCPUs (AMD EPYC).", "r²SCAN single point, 3 runs (12 atoms): from 3 s (36 k-points) to 7 s (4×4×4 k-mesh, spin-polarised) on 4 vCPUs (AMD EPYC), summing to 15 s.", "r²SCAN relaxation (12 atoms, 4×4×4 k-mesh, 6 steps): 7 s on 4 vCPUs (AMD EPYC).", "r²SCAN single point with band energies, 2 runs (12 atoms, 4×4×4 k-mesh): 4 s (bands at 11 k-points) and 24 s (bands at 40 k-points) on 4 vCPUs.", "r²SCAN+SOC single point with band energies (12 atoms, 36 k-points, bands at 7 k-points): 6 s on 16 vCPUs (Intel Xeon).", "Together these used 5.9 vCPU-minutes."]}}